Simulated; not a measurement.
{"formula": "Sr3Pt4In7", "space_group": "C2/m", "property": "plasma frequency and Fermi velocity", "method": {"name": "r²SCAN", "program": "The DFT code and BoltzTraP2 26.3.1", "known_error": "In our tests on 28 metals, its plasma frequencies missed the measured ones by 13% in the median and were mostly too high, most of all in the magnets Fe and FeSn, at 1.7 and 2.6 times the measured."}, "notes": ["BoltzTraP2 interpolated the bands from 4087 irreducible k-points. The sums over the Fermi surface are at 300 K, without spin–orbit coupling. The plasma frequency is Drude's, unscreened. All electrons are taken to have one mean free path λ, which isn't calculated. Correlations that make electrons heavier are left out."], "structure": {"cell": {"a": 16.977, "b": 4.57, "c": 10.15, "beta": 123.04}, "sites": [["Sr", "2a", 0, 0, 0], ["Sr", "4i", 0.3071, 0, 0.298], ["Pt", "4i", 0.1192, 0, 0.8406], ["Pt", "4i", 0.3385, 0, 0.7193], ["In", "2c", 0, 0, 0.5], ["In", "4i", 0.1617, 0, 0.4294], ["In", "4i", 0.3178, 0, 0.97], ["In", "4i", 0.4972, 0, 0.7131]], "relaxed_in": "r²SCAN", "starting_structure": "a calculated one from the Alexandria database"}, "values": {"plasma_frequency_eV": 3.56, "rms_fermi_velocity_1e5_m_per_s": 5.5, "resistivity_times_mean_free_path_1e-16_ohm_m2": 22.7, "lowest_plasma_frequency_eV": 2.81, "highest_plasma_frequency_eV": 4.66, "resistivity_times_mean_free_path_along_best_axis_1e-16_ohm_m2": 13.7, "resistivity_times_mean_free_path_along_worst_axis_1e-16_ohm_m2": 34.5}, "ground_state": {"method": "r²SCAN", "program": "dft", "energy_above_hull_meV_per_atom": 33, "magnetic_order": "none"}, "notes_on_the_results": {"notes": ["The plasma frequency is 4.66 eV along b, 2.92 at 25° from [101] and 2.81 at 8° from [10−1], with a root mean square of 3.56. On their own k-mesh, these sums have 0.38 states per eV and atom at the Fermi level.", "The resistivity times λ is 13.7 × 10⁻¹⁶ Ω m² along b, 33.0 at 4° from the normal to the ab plane and 34.5 at 4° from a, with a harmonic mean of 22.7."]}, "run_times": {"this_property": ["r²SCAN single point with band energies, 13 runs (14 atoms, 135 k-points): from 21 s (bands at 69 k-points) to 2.2 min (bands at 1,022 k-points) on 16 vCPUs, summing to 14 min.", "BoltzTraP2, band interpolation and Boltzmann transport, 4 runs (14 atoms): from 2 s (8 bands, 69 irreducible k-points) to 10 s (9 bands, 1,440 irreducible k-points) on 4 vCPUs (AMD EPYC), summing to 19 s.", "BoltzTraP2, band interpolation and Boltzmann transport (14 atoms, 9 bands, 4,087 irreducible k-points): 40 s on 32 vCPUs (Intel Xeon).", "Together these used 4.0 vCPU-hours."]}}